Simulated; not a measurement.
{"formula": "Rh2ZrSn", "space_group": "I4/mmm", "property": "plasma frequency and Fermi velocity", "method": {"name": "r²SCAN", "program": "The DFT code and BoltzTraP2 26.3.1", "known_error": "In our tests on 28 metals, its plasma frequencies missed the measured ones by 13% in the median and were mostly too high, most of all in the magnets Fe and FeSn, at 1.7 and 2.6 times the measured."}, "notes": ["BoltzTraP2 interpolated the bands from 1881 irreducible k-points. The sums over the Fermi surface are at 300 K, without spin–orbit coupling. The plasma frequency is Drude's, unscreened. All electrons are taken to have one mean free path λ, which isn't calculated. Correlations that make electrons heavier are left out."], "structure": {"cell": {"a": 4.268, "c": 7.435}, "sites": [["Rh", "4d", 0, 0.5, 0.25], ["Zr", "2a", 0, 0, 0], ["Sn", "2b", 0, 0, 0.5]], "relaxed_in": "r²SCAN", "starting_structure": "a calculated one from the Open Quantum Materials Database"}, "values": {"plasma_frequency_eV": 2.76, "rms_fermi_velocity_1e5_m_per_s": 3.98, "resistivity_times_mean_free_path_1e-16_ohm_m2": 28.8, "lowest_plasma_frequency_eV": 1.98, "highest_plasma_frequency_eV": 3.89, "resistivity_times_mean_free_path_along_best_axis_1e-16_ohm_m2": 17.4, "resistivity_times_mean_free_path_along_worst_axis_1e-16_ohm_m2": 42.7}, "ground_state": {"method": "r²SCAN", "program": "dft", "energy_above_hull_meV_per_atom": 4, "magnetic_order": "none"}, "notes_on_the_results": {"notes": ["The plasma frequency is 1.98 eV in the ab plane and 3.89 along c, with a root mean square of 2.76. On their own k-mesh, these sums have 0.31 states per eV and atom at the Fermi level.", "The resistivity times λ is 42.7 × 10⁻¹⁶ Ω m² in the ab plane and 17.4 along c, with a harmonic mean of 28.8."]}, "run_times": {"this_property": ["r²SCAN single point with band energies, 6 runs (4 atoms, 9×9×9 k-mesh): from 8 s (bands at 105 k-points) to 16 s (bands at 657 k-points) on 4 vCPUs (AMD EPYC), summing to 66 s.", "r²SCAN single point with band energies (4 atoms, 9×9×9 k-mesh, bands at 1,881 k-points): 15 s on 16 vCPUs (AMD EPYC).", "BoltzTraP2, band interpolation and Boltzmann transport, 4 runs (4 atoms, 5 bands): from 8 s (105 irreducible k-points) to 42 s (1,881 irreducible k-points) on 4 vCPUs, summing to 67 s.", "Together these used 13 vCPU-minutes."]}}